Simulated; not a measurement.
{"formula": "K6SI2Cl2", "space_group": "C2/m", "property": "relaxed structure and formation energy", "method": {"name": "r²SCAN+rVV10", "program": "dft"}, "notes": ["A learned potential took the relaxation's first steps, and DFT finished it. No distortion of lower symmetry was looked for, except any that an order of spins or orbitals brings, so the crystal may be unstable against one.", "The values with spin–orbit coupling rest on a further run, with no atom moved. All the others leave it out.", "The hull is built from a list of measured and predicted phases of these elements, in the same method. Most of those were relaxed by a learned potential and then loosely by DFT, which in a few left the potential's cell as it was.", "A label such as K1 counts that element's sites, in the structure's order.", "The formation energy is relative to bcc K, orthorhombic S₈, solid I₂ and Cl₂ molecules.", "Our list of phases has no other structure of this formula, so none was compared.", "The gap in r²SCAN+rVV10 is typically 20 to 30% too narrow, by our tests."], "values": {"formation_energy_eV_per_atom": -1.735, "energy_above_hull_meV_per_atom": 59, "cohesive_energy_eV_per_atom": 3.02, "band_gap_eV": 2.27, "gap_is_direct": true, "least_direct_gap_eV": 2.27, "density_g_per_cm3": 2.24, "volume_Å3_per_atom": 39.86, "magnetic_order": "none", "formation_energy_with_spin_orbit_eV_per_atom": -1.729, "band_gap_with_spin_orbit_eV": 2.25, "least_direct_gap_with_spin_orbit_eV": 2.25, "dimensions_of_bonding": 3, "is_polar": false, "nearest_neighbours_Å": {"K–S": 3.0, "K–Cl": 3.11, "K–I": 3.51}, "neighbours": {"K1": "1 S at 3.00 Å, 2 Cl at 3.15 Å and 2 I at 3.52 Å [KSCl₂I₂ square pyramid]", "K2": "1 S at 3.06 Å, 2 Cl at 3.11 and 3.21 Å and 2 I at 3.51 and 3.54 Å [KSCl₂I₂ square pyramid]", "S": "6 K (2 at 3.00 and 4 at 3.06 Å)", "I": "6 K (2 at 3.51, 2 at 3.52 and 2 at 3.54 Å)", "Cl": "6 K (2 at 3.11, 2 at 3.15 and 2 at 3.21 Å)"}, "lowest_mixture_of_other_formulas": [{"formula": "KCl", "space_group": "Fm-3m", "share_of_atoms": 0.364, "formation_energy_eV_per_atom": -2.288, "structure_is_from": "the Materials Project"}, {"formula": "KI", "space_group": "Fm-3m", "share_of_atoms": 0.364, "formation_energy_eV_per_atom": -1.693, "structure_is_from": "the Materials Project"}, {"formula": "K2S", "space_group": "Fm-3m", "share_of_atoms": 0.273, "formation_energy_eV_per_atom": -1.27, "structure_is_from": "the Materials Project"}], "energy_above_that_mixture_meV_per_atom": 59}, "structure": {"cell": {"a": 8.011, "b": 13.765, "c": 8.422, "beta": 109.24}, "sites": [["K", "4i", 0.2391, 0, 0.7908], ["K", "8j", 0.2223, 0.1674, 0.2006], ["S", "2a", 0, 0, 0], ["I", "4h", 0, 0.1747, 0.5], ["Cl", "4g", 0, 0.34, 0]], "relaxed_in": "r²SCAN+rVV10", "before_relaxation": {"source": "a calculated one from the Alexandria database", "space_group": "C2/m", "cell": {"a": 8.243, "b": 13.986, "c": 8.616, "beta": 109.64}, "sites": [["K", "4i", 0.2339, 0, 0.7958], ["K", "8j", 0.2188, 0.1672, 0.1998], ["S", "2a", 0, 0, 0], ["I", "4h", 0, 0.1753, 0.5], ["Cl", "4g", 0, 0.3404, 0]]}}, "notes_on_the_results": {"notes": ["No moments survive from a start with parallel spins.", "The band gap is direct, at Γ."], "on_the_method": {"known_error": "On compounds with a large volume per atom in our tests, it missed measured formation enthalpies by 0.06 eV per atom and volumes by 1.7% on average. Its competing phases and elements may have used any of our builds. Put on one zero, their energies agreed within 0.13 meV per atom in nine of ten, but about one magnetic run in fifty ended in another state."}}, "run_times": {"relaxation_and_ground_state": ["The learned potential PET-MAD, first guess at the structure, which DFT may not use (11 atoms): 12 s on 4 vCPUs (AMD EPYC).", "r²SCAN+rVV10 single point, 2 runs (11 atoms): 11 s (16 k-points) and 23 s (3×3×3 k-mesh, spin-polarised) on 4 vCPUs (Intel Xeon).", "r²SCAN+rVV10 relaxation, 2 runs (11 atoms): 8 s (3×3×3 k-mesh, 5 steps) and 11 s (100 k-points, 2 steps) on 16 vCPUs (Intel Xeon).", "r²SCAN+rVV10 single point with band energies (11 atoms, 3×3×3 k-mesh, bands at 78 k-points): 10 s on 16 vCPUs (Intel Xeon).", "r²SCAN+rVV10 single point with band energies (11 atoms, 3×3×3 k-mesh, bands at 14 k-points): 15 s on 4 vCPUs (Intel Xeon).", "r²SCAN+rVV10+SOC single point with band energies (11 atoms, 16 k-points, bands at 9 k-points): 13 s on 16 vCPUs (Intel Xeon).", "Together these used 15 vCPU-minutes."]}}